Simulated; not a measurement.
{"formula": "Mg2NiCr3S8", "space_group": "R-3m", "property": "lattice thermal conductivity", "of": {"temperature_K": 600}, "method": {"name": "the phonons' Boltzmann equation with three-phonon, four-phonon and isotope scattering but none by electrons or spins, and wave-like tunnelling between branches, on forces from r²SCAN", "program": "The DFT code, phono3py 4.13 and FourPhonon 1.3, with our own scripts for the force constants", "known_error": "In our test on six metals, against the lattice's part in published calculations that have the electrons' scattering, three came within 15% and three were about 2 to 4 times too high, and four carbides and nitrides that we checked for their high values were 4 to 9 times too high."}, "notes": ["The crystal is taken as perfectly ordered, and any mixing of its elements on one kind of site, as in a solid solution, would usually lower the conductivity, and greatly if their masses differ widely.", "The conductivity is a mean over directions, for the perfect lattice as it is at 0 K, whether or not that survives to this temperature.", "The force constants were fitted to the forces in 84 randomly displaced supercells, without the long-range forces of Born charges, which need a gap.", "The forces are those of the ferrimagnetic state that was calculated, at 0 K. Heat that the spins carry is left out, and so is their scattering of phonons. That scattering would lower the lattice's part, above all where the spins are disordered.", "In r²SCAN the crystal has no gap, or one of under 0.1 eV. Heat that electrons carry, which is most of a good metal's, is left out, and so is their scattering of phonons. In our test, InAs, InSb and black phosphorus, whose calculated gaps are under 0.1 eV, came within 13% of their measured conductivities. Cu, TiC and θ-TaN came within 15% of the lattice's part in published calculations that have that scattering, but W was 4 times as high. Al was about 2 to 3.5 times as high as published even without it. TiN, HfN, TaC and NbC, which were checked for their high values, were 4 to 9 times as high as published lattice parts.", "The strongest bonds set the cubic forces' share, which says little of a loosely held atom.", "The carriers' medians are weighted by the heat that each mode carries, and that of the free path needn't be the product of the other two. These medians follow whichever modes still carry the heat, so more scattering can raise them.", "Branches are counted from the lowest at each wavevector.", "The phonons' mesh has 729 wavevectors, and a listed mode's share of the heat is that of all its equivalent wavevectors together. The modes nearest Γ also stand for the longer waves that the mesh misses, so their shares, and those of the lowest frequencies, depend on the mesh.", "Tunnelling between branches is in the conductivity, and is left out of the shares of the heat and of the medians.", "An element's sites are numbered in the order in which the structure lists them.", "The heat capacity and the diffusivity too are the vibrations' alone.", "The supercells' electrons are smeared by 0.2 eV, which weakens any anomaly that comes from the Fermi surface.", "Wavevectors q are in the reciprocal axes of the conventional cell.", "The remaining notes are on the crystal's structure and ground state.", "Without a U, r²SCAN can turn an insulating sulfide or selenide with moments into a metal, as r²SCAN did GaV₄S₈ in our tests, though most such metals had no gap in HSE06 either.", "r²SCAN can give a metal moments that are too large, or that the real one lacks, and can choose the wrong order."], "values": {"conductivity_W_per_m_K": 3.0, "conductivity_by_axis_W_per_m_K": {"a": 3.4, "b": 3.4, "c": 2.3}, "isotopically_pure_conductivity_W_per_m_K": 3.0, "conductivity_in_100_nm_grains_W_per_m_K": 2.3, "conductivity_by_axis_within_one_100_nm_grain_W_per_m_K": {"a": 2.6, "b": 2.6, "c": 1.8}, "frequency_below_which_heat_is_carried_in_100_nm_grains_cm-1": {"50%": 72, "90%": 202}, "percent_of_heat_by_the_lowest_three_branches_in_100_nm_grains": 68, "lattice_thermal_diffusivity_mm2_per_s": 1.4, "isochoric_heat_capacity_MJ_per_m3_K": 2.17, "heat_carriers": {"median_free_path_nm": 22, "median_speed_km_per_s": 3.4, "median_lifetime_ps": 5.4, "percent_of_heat_capacity_that_carries_half_the_heat": 0.72}, "frequency_below_which_heat_is_carried_cm-1": {"50%": 61, "90%": 178}, "percent_of_heat_by_frequency_cm-1": {"0 to 25": 5, "25 to 50": 33, "50 to 75": 26, "75 to 100": 12, "100 to 125": 3, "125 to 150": 6, "150 to 175": 5, "175 to 200": 3, "200 to 225": 2, "225 to 250": 2, "over 250": 4}, "percent_of_heat_by_branch": {"1": 15, "2": 38, "3": 24, "4": 1, "5": 1, "6": 4, "7 to 42": 17}, "modes_that_carry_the_most_heat": [{"branch": 3, "at": "q = (1/9, 0, 0)", "equivalent_wavevectors": 6, "frequency_cm-1": 39, "speed_km_per_s": 6.5, "lifetime_ps": 30, "percent_of_heat": 10.8}, {"branch": 2, "at": "q = (1/9, 0, 0)", "equivalent_wavevectors": 6, "frequency_cm-1": 20, "speed_km_per_s": 3.5, "lifetime_ps": 36, "percent_of_heat": 3.9}, {"branch": 2, "at": "q = (1/9, 0, 1/3)", "equivalent_wavevectors": 6, "frequency_cm-1": 32, "speed_km_per_s": 3.8, "lifetime_ps": 29, "percent_of_heat": 3.4}, {"branch": 2, "at": "q = (1/9, 1/9, 0)", "equivalent_wavevectors": 6, "frequency_cm-1": 38, "speed_km_per_s": 3.6, "lifetime_ps": 33, "percent_of_heat": 2.9}, {"branch": 1, "at": "q = (0, 1/9, 1/3)", "equivalent_wavevectors": 6, "frequency_cm-1": 31, "speed_km_per_s": 3.9, "lifetime_ps": 20, "percent_of_heat": 2.5}, {"branch": 3, "at": "q = (1/9, 1/9, 0)", "equivalent_wavevectors": 6, "frequency_cm-1": 65, "speed_km_per_s": 5.9, "lifetime_ps": 11, "percent_of_heat": 2.5}, {"branch": 2, "at": "q = (2/9, 1/9, 0)", "equivalent_wavevectors": 12, "frequency_cm-1": 56, "speed_km_per_s": 3.6, "lifetime_ps": 16, "percent_of_heat": 2.4}, {"branch": 3, "at": "q = (0, 0, 1/3)", "equivalent_wavevectors": 2, "frequency_cm-1": 42, "speed_km_per_s": 6.5, "lifetime_ps": 16, "percent_of_heat": 2.3}], "heat_capacity_weighted_anharmonic_linewidth_percent_of_frequency": 3.4, "cubic_forces_at_classical_thermal_displacements_percent_of_harmonic": 24, "four_phonon_percent_of_heat_carrying_phonons_scattering": 14, "tunnelling_percent_of_conductivity": 15}, "structure": {"cell": {"a": 7.156, "c": 17.491}, "sites": [["Mg", "6c", 0, 0, 0.3753], ["Ni", "3a", 0, 0, 0], ["Cr", "9d", 0.5, 0, 0.5], ["S", "6c", 0, 0, 0.2378], ["S", "18h", 0.1476, 0.8524, 0.0861]], "relaxed_in": "r²SCAN", "starting_structure": "a calculated one from the Materials Project"}, "ground_state": {"method": "r²SCAN", "program": "dft", "energy_above_hull_meV_per_atom": 51, "magnetic_order": "ferrimagnetic"}, "notes_on_the_results": {"notes": ["The conductivity would be 15% higher without four-phonon scattering, and 1% lower in the relaxation-time approximation.", "Our own correction for the longest sound waves, which phono3py's mesh samples poorly, gives 10% of the conductivity.", "The grains' walls are taken to scatter every phonon. The conductivity in grains includes 0.44 W/(m K) of tunnelling, which was calculated again with the walls' scattering added to the modes' widths. The values by axis within one grain include tunnelling.", "Tunnelling isn't calculated again for the mean values without four-phonon scattering and with one isotope of each element, but is held at 0.45 W/(m K).", "By the fitted force constants, the lowest optical mode at Γ is 104 cm⁻¹, with 89% of its kinetic energy on S (89% on S2) and 11% on Mg; and the lowest mode of the waves that double the cell, at q = (0, 0, 3/2), is 54 cm⁻¹, moving the atoms mostly perpendicular to c, with 52% of its kinetic energy on S (36% on S2 and 16% on S1) and 42% on Cr. A mode can be low because its atoms are heavy, so these shares needn't show which atom is held most loosely. But a separate calculation by frozen waves gave 67 cm⁻¹ for the lowest optical mode at Γ and 22 cm⁻¹ for the lowest mode of the waves that double the cell. So at least one of the two calculations is off there, and the conductivity may be too.", "A separate calculation of its harmonic spectrum, by frozen waves, found no imaginary mode at its own wavevectors."]}, "run_times": {"this_property": ["Drawing of randomly displaced supercells: 1 s on 4 vCPUs (AMD EPYC).", "r²SCAN single point, 90 runs (spin-polarised): from 22 s (42 atoms, 24 k-points) to 2.5 min (70 atoms, 24 k-points) on 16 vCPUs (AMD EPYC), summing to 92 min.", "phono3py and FourPhonon, phonon Boltzmann transport with three-phonon scattering and randomly sampled four-phonon processes, after a fit of force constants to given forces (14 atoms, 729 three-phonon q-points): 6.4 min on 16 vCPUs (AMD EPYC).", "Together these used 26 vCPU-hours."]}}